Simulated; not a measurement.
{"formula": "BaZn2As2", "space_group": "Fddd", "property": "relaxed structure and formation energy", "method": {"name": "r²SCAN+rVV10", "program": "dft"}, "notes": ["A learned potential took the relaxation's first steps, and DFT finished it. No distortion of lower symmetry was looked for, except any that an order of spins or orbitals brings, so the crystal may be unstable against one.", "The hull is built from a list of measured and predicted phases of these elements, in the same method. Most of those were relaxed by a learned potential and then loosely by DFT, which in a few left the potential's cell as it was.", "The formation energy is relative to bcc Ba, hcp Zn and grey As."], "caution": "Some of these results are doubtful; see the notes after them.", "values": {"formation_energy_eV_per_atom": -0.787, "energy_above_hull_meV_per_atom": 59, "cohesive_energy_eV_per_atom": 3.13, "band_gap_eV": 0.42, "gap_is_direct": true, "least_direct_gap_eV": 0.42, "density_g_per_cm3": 5.8, "volume_Å3_per_atom": 23.94, "magnetic_order": "none", "dimensions_of_bonding": 3, "is_polar": false, "nearest_neighbours_Å": {"Zn–As": 2.5, "Ba–As": 3.3}, "neighbours": {"Ba": "6 As (2 at 3.30 and 4 at 3.43 Å)", "Zn": "4 As (2 at 2.50 and 2 at 2.54 Å) and 1 Zn at 2.77 Å [ZnAs₄ tetrahedron, angles 95 to 118°]", "As": "4 Zn (2 at 2.50 and 2 at 2.54 Å) and 3 Ba (1 at 3.30 and 2 at 3.43 Å)"}, "shortest_distances_of_other_pairs_Å": {"Ba–Zn": 3.65}, "lowest_mixture_of_other_formulas": [{"formula": "Ba2Zn2As3", "space_group": "C2/m", "share_of_atoms": 0.688, "formation_energy_eV_per_atom": -0.964, "structure_is_by_analogy": true}, {"formula": "Zn3As2", "space_group": "I4_1/acd", "share_of_atoms": 0.263, "formation_energy_eV_per_atom": -0.199, "structure_is_from": "the Materials Project"}, {"formula": "BaZn13", "space_group": "Fm-3c", "share_of_atoms": 0.049, "formation_energy_eV_per_atom": -0.219, "structure_is_from": "the Materials Project"}], "energy_above_that_mixture_meV_per_atom": -61}, "measured": ["Measured on BaZn2As2 (tetragonal ThCr2Si2-type (beta), I4/mmm): band gap 0.23 eV (ceramic, four-probe dc conductivity).", "Measured on BaZn2As2 (Pnma): volume 23.19 Å³/atom (diffraction)."], "structure": {"origin_choice": 2, "cell": {"a": 8.235, "b": 10.699, "c": 10.869}, "sites": [["Ba", "8a", 0.125, 0.125, 0.125], ["Zn", "16f", 0.125, 0.4958, 0.125], ["As", "16g", 0.125, 0.125, 0.4287]], "relaxed_in": "r²SCAN+rVV10", "before_relaxation": {"source": "a calculated one from the Alexandria database", "space_group": "Fddd", "origin_choice": 2, "cell": {"a": 8.462, "b": 10.798, "c": 11.002}, "sites": [["Ba", "8a", 0.125, 0.125, 0.125], ["Zn", "16f", 0.125, 0.4943, 0.125], ["As", "16g", 0.125, 0.125, 0.4284]]}}, "notes_on_the_results": {"notes": ["With a gap as narrow as this crystal's, r²SCAN+rVV10 can put the wrong valley lowest, as it does in Ge.", "Through its 6 As, Ba shares edges with 4 Ba and 6 Zn, and corners with 4 Ba (Ba–As–Ba 160°) and 12 Zn. Through its 4 As, Zn shares edges with 3 Ba and 3 Zn, and corners with 6 Ba and 6 Zn (Zn–As–Zn 118 to 153°).", "The crystal lies 59 meV per atom above another structure of this formula, a measured one (COD 7221354) in space group Pnma. That structure has a formation energy of −0.846 eV per atom and 22.8 Å³ per atom, and is listed with 20 atoms in its primitive cell. On its own mesh of k-points, that structure's gap is 0.5 eV in r²SCAN+rVV10 (a full calculation, which looks between those k-points, may find it up to 1 eV narrower, or closed).", "No moments survive from a start with parallel spins.", "The band gap is direct, at Γ.", "In r²SCAN+rVV10, a gap as narrow as this crystal's is often half the real one, or less."], "on_the_method": {"known_error": "On compounds with a large volume per atom in our tests, it missed measured formation enthalpies by 0.06 eV per atom and volumes by 1.7% on average. Its competing phases and elements may have used any of our builds. Put on one zero, their energies agreed within 0.13 meV per atom in nine of ten, but about one magnetic run in fifty ended in another state."}}, "run_times": {"relaxation_and_ground_state": ["The learned potential PET-MAD, first guess at the structure, which DFT may not use (10 atoms): 11 s on 4 vCPUs (AMD EPYC).", "r²SCAN+rVV10 single point, 3 runs (10 atoms): from 9 s (45 k-points, spin-polarised) to 17 s (6×6×6 k-mesh) on 4 vCPUs (AMD EPYC), summing to 42 s.", "r²SCAN+rVV10 relaxation (10 atoms, 72 k-points, 5 steps): 5 s on 16 vCPUs (AMD EPYC).", "r²SCAN+rVV10 single point with band energies (10 atoms, 105 k-points, bands at 95 k-points): 6 s on 16 vCPUs (AMD EPYC).", "r²SCAN+rVV10 single point with band energies, 3 runs (10 atoms, 105 k-points): from 11 s (bands at 7 k-points) to 18 s (bands at 5 k-points) on 4 vCPUs (Intel Xeon), summing to 41 s.", "Together these used 9.2 vCPU-minutes."]}}